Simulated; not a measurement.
{"formula": "SrCaCu4Ge2", "space_group": "P-6m2", "property": "band gap", "method": {"name": "HSE06, without phonons or spin–orbit coupling", "program": "dft", "known_error": "In our tests HSE06 closed several narrow gaps, of up to 0.3 eV, and an optical one of 0.75 eV. A zero can also be false where the real crystal has a lower symmetry."}, "structure": {"cell": {"a": 4.182, "c": 10.226}, "sites": [["Sr", "1a", 0, 0, 0], ["Ca", "1d", "1/3", "2/3", 0.5], ["Cu", "2g", 0, 0, 0.3045], ["Cu", "2h", "1/3", "2/3", 0.2191], ["Ge", "2i", "2/3", "1/3", 0.2537]], "relaxed_in": "r²SCAN", "starting_structure": "a calculated one from the Open Quantum Materials Database"}, "values": {"band_gap_eV": 0.0}, "ground_state": {"method": "r²SCAN", "program": "dft", "energy_above_hull_meV_per_atom": 76, "band_gap_eV": 0.0, "magnetic_order": "none"}, "run_times": {"this_property": ["HSE06 single point with band energies (8 atoms, 147 k-points, bands at 8 k-points): 52 s on 16 vCPUs (AMD EPYC)."]}}